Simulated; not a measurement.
{"material": "Ti₃Pd₅ on ZnTe(001)", "family": "metallic compounds on III–V and II–VI semiconductors", "design": {"semiconductor": "ZnTe", "face": "(001)", "contact": "Ti3Pd5"}, "name": "Ti₃Pd₅ on ZnTe(001)", "semiconductor": "ZnTe", "semiconductor_face": "(001)", "contact": "Ti3Pd5", "contact_structure": "relaxed from COD 1522190", "contact_space_group": "P4/mmm", "spin": "none, so any magnetic order is left out", "terminating_element": null, "segregated_element": null, "method": "Periodic cells of alternating semiconductor and contact, each with two interfaces and its own orientation of the contact, which takes the strain. The learned potential PET-MAD chose each cell's endings and arrangement. Our DFT code then relaxed all but the semiconductor's middle in r²SCAN (PAW, 480 eV). A barrier joins r²SCAN's Fermi level to the bulk's HSE06 band edges through the electrostatic potential in that middle, with spin–orbit coupling in the valence edge. It and the interface energy are means of the cell's two interfaces. The interface energy is against the bulk semiconductor and the strained contact, whose strain energy is the learned potential's, at the chemical potentials given, which are in the middle of any range that is left free, and against the pure element for any added atoms. That with no reservoir has each cell at the potentials that favour it least, of those that the two crystals allow. A relaxation has settled once its forces are under 0.12 eV/Å and the next step promises under 0.03 eV, or once they are under 0.35 eV/Å and two steps have gained under 0.03 eV.", "check_against_measurements": {"summary": "This method failed its comparison with measurements on such contacts. Against 47 published barriers of cleanly laid contacts on III–V crystals, nearly all pure metals and two on an antimony-covered face, it was 0.30 eV off (root mean square), and 0.19 eV too low on average. The difference between two contacts on one crystal was 0.22 eV off, which is worse than the 0.17 eV of predicting none, though the difference between two semiconductors under one metal did beat that. These compounds, the ordered alloys and interface energies are unchecked. So these values are this method's, and aren't known to be a real contact's.", "properties": {}}, "notes": ["every interface is clean and at 0 K; the search lets the outer 3 to 4 Å of each crystal mix, which for a reactive metal can take up most or all of the contact, as that may be only 11 Å thick", "the search is short and can miss the lowest arrangement, and the barriers have no image lowering or band bending", "the k-mesh is shifted to leave out the zone's centre, so states at a band's very edge aren't sampled; a negative barrier means that the Fermi level lies in the band, and its size is rough", "VASP supplied the band edges' small steps from the k-mesh to the true extrema, and the spin–orbit shift", "the comparison with measurements above has no II–VI crystal; in a separate one, electron barriers on ZnS, ZnTe and CdTe were nearly 0.4 eV too low"], "caution": "Some of these results are doubtful; see the notes after them.", "electron_barrier_eV": 1.19, "hole_barrier_eV": 0.76, "hse06_band_gap_eV": 1.96, "interface_energy_J_per_m2": 0.52, "interface_energy_with_no_reservoir_J_per_m2": 1.16, "values_are": "means over the cells", "cells_without_a_result": 0, "barrier_standard_error_eV": 0.26, "barrier_standard_error_is": "from the difference between a cell's two interfaces", "chemical_potentials_against_the_elements_eV": {"Zn": -0.57, "Te": -0.57, "Ti": -0.86, "Pd": -0.51}, "cells": [{"contact_face": "(001)", "contact_strains_percent": [-1.6, -1.6], "area_angstrom2": 93.5, "formula": "Pd56Te40Ti27Zn35", "electron_barrier_eV": 1.04, "hole_barrier_eV": 0.92, "interface_energy_J_per_m2": 0.52, "k_mesh": [4, 4, 1], "largest_force_eV_per_angstrom": 0.113, "relaxation_settled": true, "thickest_mixed_layer_angstrom": 0.0, "contact_atoms": 83, "contact_atoms_over_3.6_angstrom_from_the_semiconductors": 59, "structure_from_the_learned_potential": {"lattice_angstrom": [[4.324, 8.647, 0.0], [-8.647, 4.324, 0.0], [-5.8, -1.413, 37.238]], "species": ["Pd", "Pd", "Pd", "Pd", "Pd", "Pd", "Pd", "Pd", "Pd", "Ti", "Ti", "Ti", "Ti", "Ti", "Ti", "Ti", "Ti", "Ti", "Pd", "Pd", "Pd", "Pd", "Pd", "Pd", "Pd", "Pd", "Pd", "Pd", "Te", "Te", "Te", "Te", "Te", "Zn", "Zn", "Zn", "Zn", "Zn", "Te", "Te", "Te", "Te", "Te", "Zn", "Zn", "Zn", "Zn", "Zn", "Te", "Te", "Te", "Te", "Te", "Zn", "Zn", "Zn", "Zn", "Zn", "Te", "Te", "Te", "Te", "Te", "Zn", "Zn", "Zn", "Zn", "Zn", "Te", "Te", "Te", "Te", "Te", "Zn", "Zn", "Zn", "Zn", "Zn", "Te", "Te", "Te", "Te", "Te", "Zn", "Zn", "Zn", "Zn", "Zn", "Te", "Te", "Te", "Te", "Te", "Zn", "Zn", "Zn", "Zn", "Zn", "Te", "Te", "Te", "Te", "Te", "Pd", "Pd", "Pd", "Pd", "Pd", "Pd", "Pd", "Pd", "Pd", "Pd", "Ti", "Ti", "Ti", "Ti", "Ti", "Ti", "Ti", "Ti", "Ti", "Pd", "Pd", "Pd", "Pd", "Pd", "Pd", "Pd", "Pd", "Pd", "Pd", "Pd", "Pd", "Pd", "Pd", "Pd", "Pd", "Pd", "Pd", "Ti", "Ti", "Ti", "Ti", "Ti", "Ti", "Ti", "Ti", "Ti", "Pd", "Pd", "Pd", "Pd", "Pd", "Pd", "Pd", "Pd", "Pd"], "cartesian_positions_angstrom": [[-0.017, 8.624, -14.935], [-2.803, 10.059, -14.959], [2.947, 7.141, -14.984], [1.47, 4.129, -14.852], [-5.568, 4.408, -14.746], [-4.288, 6.968, -14.7], [0.144, 1.529, -14.82], [-1.581, 5.65, -14.69], [-2.848, 3.04, -14.68], [0.738, 6.43, -13.684], [-0.667, 10.769, -13.603], [-3.565, 12.216, -13.695], [-2.137, 7.932, -13.561], [-4.976, 9.318, -13.688], [2.216, 9.299, -13.647], [-0.678, 3.568, -13.318], [-3.542, 4.992, -13.015], [-6.434, 6.443, -13.243], [-5.863, 4.109, -12.12], [1.54, 4.455, -12.192], [0.08, 8.592, -12.171], [2.872, 7.117, -12.209], [-2.833, 10.124, -12.181], [-4.176, 7.442, -11.985], [-0.08, 1.203, -12.075], [-1.301, 6.036, -11.945], [-2.839, 2.503, -11.948], [-6.456, 6.462, -10.681], [-2.107, 8.377, -10.185], [2.179, 8.892, -10.204], [-2.197, 4.311, -10.047], [2.226, 4.665, -9.722], [-6.552, 3.966, -9.66], [0.037, 8.653, -8.494], [-4.274, 4.351, -8.387], [-0.059, 4.314, -8.428], [-4.161, 8.611, -8.412], [4.167, 8.683, -8.364], [0.02, 10.783, -6.904], [-4.308, 6.491, -6.872], [-4.326, 10.8, -6.883], [-0.017, 2.183, -6.877], [-0.014, 6.511, -6.914], [2.162, 6.486, -5.35], [-2.162, 2.162, -5.35], [-2.162, 6.486, -5.35], [-2.162, 10.809, -5.35], [-6.486, 6.486, -5.35], [2.162, 8.647, -3.822], [-2.162, 4.324, -3.822], [-2.162, 8.647, -3.822], [-6.486, 4.324, -3.822], [-6.486, 8.647, -3.822], [-4.324, 8.647, -2.293], [0.0, 0.0, -2.293], [0.0, 4.324, -2.293], [0.0, 8.647, -2.293], [-4.324, 4.324, -2.293], [-4.324, 10.809, -0.764], [0.0, 2.162, -0.764], [0.0, 6.486, -0.764], [0.0, 10.809, -0.764], [-4.324, 6.486, -0.764], [-2.162, 6.486, 0.764], [-2.162, 10.809, 0.764], [-6.486, 6.486, 0.764], [2.162, 6.486, 0.764], [-2.162, 2.162, 0.764], [-2.162, 8.647, 2.293], [-6.486, 4.324, 2.293], [-6.486, 8.647, 2.293], [2.162, 8.647, 2.293], [-2.162, 4.324, 2.293], [0.0, 4.324, 3.822], [0.0, 8.647, 3.822], [-4.324, 4.324, 3.822], [-4.324, 8.647, 3.822], [-8.647, 4.324, 3.822], [0.0, 6.486, 5.35], [0.0, 10.809, 5.35], [-4.324, 6.486, 5.35], [-4.324, 10.809, 5.35], [0.0, 2.162, 5.35], [-6.493, 6.508, 6.852], [2.169, 6.463, 6.877], [-2.169, 2.177, 6.877], [-2.155, 6.458, 6.852], [-2.162, 10.808, 6.868], [-6.482, 4.352, 8.378], [-2.168, 8.615, 8.376], [2.157, 8.643, 8.394], [2.133, 4.301, 8.442], [-2.137, 4.34, 8.439], [0.027, 0.141, 9.893], [-0.041, 8.5, 9.899], [-4.296, 8.583, 9.913], [-4.357, 4.374, 9.916], [-0.003, 4.314, 10.032], [-4.636, 10.854, 11.204], [-3.994, 2.106, 11.207], [-4.32, 6.48, 11.574], [0.237, 2.158, 11.708], [-0.223, 6.476, 11.708], [-2.154, 10.808, 12.27], [-2.49, 5.737, 13.409], [-6.142, 7.225, 13.418], [-1.173, 8.538, 13.564], [-7.456, 4.424, 13.572], [1.513, 7.194, 13.728], [-1.5, 1.445, 13.733], [0.003, 4.31, 13.687], [-4.151, 2.712, 13.698], [-4.486, 10.246, 13.693], [-2.154, 10.802, 14.885], [-3.611, 7.923, 14.566], [-5.016, 5.032, 14.579], [-0.67, 6.485, 15.128], [0.713, 9.332, 15.255], [0.687, 2.147, 15.139], [3.624, 7.947, 15.241], [2.165, 4.998, 15.134], [-2.151, 3.631, 15.134], [-3.03, 5.866, 16.138], [-5.594, 7.098, 16.148], [-1.676, 8.59, 16.28], [-6.955, 4.364, 16.296], [-4.253, 9.893, 16.337], [-4.373, 3.06, 16.338], [1.469, 7.118, 16.504], [-1.468, 1.525, 16.51], [-0.004, 4.329, 16.462], [-0.875, 6.503, 17.997], [2.249, 4.854, 17.996], [-3.638, 7.794, 18.116], [-2.241, 3.783, 18.018], [0.887, 2.163, 17.975], [-4.944, 5.156, 18.106], [0.548, 9.382, 17.924], [3.777, 7.895, 17.885], [-2.134, 10.788, 17.976], [0.016, 4.316, 19.376], [-5.764, 7.188, 19.56], [-2.862, 5.761, 19.586], [-1.431, 1.431, 19.211], [-7.169, 4.315, 19.314], [-4.321, 2.868, 19.384], [1.472, 7.182, 19.218], [-4.305, 10.074, 19.309], [-1.455, 8.654, 19.424], [-0.561, 6.578, 20.763], [2.227, 5.179, 20.759], [-3.587, 8.091, 20.862], [-2.128, 3.41, 20.771], [0.617, 2.038, 20.756], [-5.152, 4.912, 20.843], [0.837, 9.308, 20.662], [3.603, 7.933, 20.628], [-2.235, 10.853, 20.756]]}, "structure_relaxed_in_r2scan": {"lattice_angstrom": [[4.324, 8.647, 0.0], [-8.647, 4.324, 0.0], [-5.801, -1.411, 37.19]], "species": ["Pd", "Pd", "Pd", "Pd", "Pd", "Pd", "Pd", "Pd", "Pd", "Ti", "Ti", "Ti", "Ti", "Ti", "Ti", "Ti", "Ti", "Ti", "Pd", "Pd", "Pd", "Pd", "Pd", "Pd", "Pd", "Pd", "Pd", "Pd", "Te", "Te", "Te", "Te", "Te", "Zn", "Zn", "Zn", "Zn", "Zn", "Te", "Te", "Te", "Te", "Te", "Zn", "Zn", "Zn", "Zn", "Zn", "Te", "Te", "Te", "Te", "Te", "Zn", "Zn", "Zn", "Zn", "Zn", "Te", "Te", "Te", "Te", "Te", "Zn", "Zn", "Zn", "Zn", "Zn", "Te", "Te", "Te", "Te", "Te", "Zn", "Zn", "Zn", "Zn", "Zn", "Te", "Te", "Te", "Te", "Te", "Zn", "Zn", "Zn", "Zn", "Zn", "Te", "Te", "Te", "Te", "Te", "Zn", "Zn", "Zn", "Zn", "Zn", "Te", "Te", "Te", "Te", "Te", "Pd", "Pd", "Pd", "Pd", "Pd", "Pd", "Pd", "Pd", "Pd", "Pd", "Ti", "Ti", "Ti", "Ti", "Ti", "Ti", "Ti", "Ti", "Ti", "Pd", "Pd", "Pd", "Pd", "Pd", "Pd", "Pd", "Pd", "Pd", "Pd", "Pd", "Pd", "Pd", "Pd", "Pd", "Pd", "Pd", "Pd", "Ti", "Ti", "Ti", "Ti", "Ti", "Ti", "Ti", "Ti", "Ti", "Pd", "Pd", "Pd", "Pd", "Pd", "Pd", "Pd", "Pd", "Pd"], "cartesian_positions_angstrom": [[0.009, 8.61, -14.918], [-2.806, 10.078, -14.919], [2.932, 7.135, -14.934], [1.495, 4.177, -14.838], [-5.655, 4.374, -14.797], [-4.308, 7.033, -14.761], [0.105, 1.506, -14.815], [-1.514, 5.68, -14.743], [-2.808, 2.957, -14.744], [0.729, 6.438, -13.634], [-0.643, 10.784, -13.611], [-3.577, 12.228, -13.644], [-2.128, 7.941, -13.565], [-4.967, 9.32, -13.634], [2.205, 9.285, -13.597], [-0.676, 3.576, -13.381], [-3.545, 4.99, -13.245], [-6.431, 6.445, -13.292], [-5.853, 4.14, -12.129], [1.583, 4.442, -12.168], [0.042, 8.613, -12.139], [2.822, 7.113, -12.145], [-2.747, 10.119, -12.13], [-4.186, 7.408, -12.016], [-0.059, 1.206, -12.061], [-1.404, 5.953, -11.987], [-2.776, 2.62, -11.995], [-6.459, 6.463, -10.655], [-2.11, 8.318, -10.196], [2.167, 8.95, -10.225], [-2.191, 4.313, -9.964], [2.22, 4.636, -9.701], [-6.555, 3.979, -9.679], [0.029, 8.652, -8.516], [-4.279, 4.35, -8.377], [-0.07, 4.304, -8.408], [-4.148, 8.608, -8.421], [4.154, 8.683, -8.39], [0.014, 10.775, -6.894], [-4.31, 6.493, -6.854], [-4.325, 10.802, -6.877], [-0.016, 2.167, -6.858], [-0.008, 6.517, -6.903], [2.162, 6.486, -5.35], [-2.162, 2.162, -5.35], [-2.162, 6.486, -5.35], [-2.162, 10.809, -5.35], [-6.486, 6.486, -5.35], [2.162, 8.647, -3.822], [-2.162, 4.324, -3.822], [-2.162, 8.647, -3.822], [-6.486, 4.324, -3.822], [-6.486, 8.647, -3.822], [-4.324, 8.647, -2.293], [0.0, 0.0, -2.293], [0.0, 4.324, -2.293], [0.0, 8.647, -2.293], [-4.324, 4.324, -2.293], [-4.324, 10.809, -0.764], [0.0, 2.162, -0.764], [0.0, 6.486, -0.764], [0.0, 10.809, -0.764], [-4.324, 6.486, -0.764], [-2.162, 6.486, 0.764], [-2.162, 10.809, 0.764], [-6.486, 6.486, 0.764], [2.162, 6.486, 0.764], [-2.162, 2.162, 0.764], [-2.162, 8.647, 2.293], [-6.486, 4.324, 2.293], [-6.486, 8.647, 2.293], [2.162, 8.647, 2.293], [-2.162, 4.324, 2.293], [0.0, 4.324, 3.822], [0.0, 8.647, 3.822], [-4.324, 4.324, 3.822], [-4.324, 8.647, 3.822], [-8.647, 4.324, 3.822], [0.0, 6.486, 5.35], [0.0, 10.809, 5.35], [-4.324, 6.486, 5.35], [-4.324, 10.809, 5.35], [0.0, 2.162, 5.35], [-6.493, 6.512, 6.867], [2.17, 6.47, 6.89], [-2.169, 2.174, 6.89], [-2.154, 6.455, 6.867], [-2.162, 10.808, 6.874], [-6.493, 4.347, 8.37], [-2.158, 8.62, 8.37], [2.16, 8.645, 8.405], [2.128, 4.313, 8.441], [-2.13, 4.331, 8.441], [0.036, 0.166, 9.925], [-0.042, 8.473, 9.927], [-4.287, 8.59, 9.918], [-4.364, 4.374, 9.918], [-0.001, 4.317, 10.059], [-4.635, 10.872, 11.224], [-4.005, 2.093, 11.219], [-4.322, 6.481, 11.487], [0.305, 2.174, 11.742], [-0.295, 6.462, 11.744], [-2.156, 10.812, 12.188], [-2.624, 5.809, 13.485], [-6.01, 7.144, 13.494], [-1.194, 8.55, 13.565], [-7.436, 4.417, 13.579], [1.521, 7.112, 13.678], [-1.499, 1.521, 13.682], [0.007, 4.311, 13.668], [-4.164, 2.734, 13.687], [-4.463, 10.219, 13.688], [-2.152, 10.805, 14.847], [-3.619, 7.912, 14.782], [-5.011, 5.041, 14.797], [-0.658, 6.483, 15.11], [0.713, 9.324, 15.189], [0.674, 2.157, 15.128], [3.625, 7.953, 15.188], [2.177, 4.984, 15.146], [-2.159, 3.646, 15.148], [-2.954, 5.847, 16.247], [-5.658, 7.113, 16.249], [-1.595, 8.646, 16.299], [-7.044, 4.312, 16.318], [-4.248, 10.014, 16.358], [-4.373, 2.938, 16.355], [1.483, 7.136, 16.467], [-1.477, 1.49, 16.472], [0.003, 4.335, 16.452], [-0.802, 6.52, 17.973], [2.246, 4.924, 17.977], [-3.635, 7.864, 18.08], [-2.219, 3.705, 17.993], [0.806, 2.142, 17.954], [-4.979, 5.088, 18.065], [0.624, 9.344, 17.904], [3.701, 7.924, 17.894], [-2.143, 10.798, 18.0], [0.021, 4.325, 19.357], [-5.763, 7.184, 19.456], [-2.877, 5.765, 19.456], [-1.443, 1.434, 19.288], [-7.18, 4.315, 19.33], [-4.318, 2.865, 19.365], [1.465, 7.181, 19.286], [-4.298, 10.086, 19.341], [-1.454, 8.664, 19.387], [-0.662, 6.545, 20.752], [2.223, 5.12, 20.745], [-3.577, 8.001, 20.833], [-2.13, 3.504, 20.759], [0.654, 2.093, 20.74], [-5.098, 4.95, 20.815], [0.772, 9.331, 20.642], [3.617, 7.917, 20.633], [-2.182, 10.852, 20.747]]}}, {"contact_face": "(001)", "contact_strains_percent": [4.4, 4.4], "area_angstrom2": 93.5, "formula": "Pd48Te39Ti24Zn35", "electron_barrier_eV": 1.35, "hole_barrier_eV": 0.61, "interface_energy_J_per_m2": 0.52, "rough_electron_barriers_at_the_semiconductors_upper_and_lower_faces_from_the_field_in_its_middle_eV": [1.86, 0.83], "k_mesh": [4, 4, 1], "largest_force_eV_per_angstrom": 0.073, "relaxation_settled": true, "thickest_mixed_layer_angstrom": 0.0, "contact_atoms": 72, "contact_atoms_over_3.6_angstrom_from_the_semiconductors": 44, "structure_from_the_learned_potential": {"lattice_angstrom": [[4.324, 8.647, 0.0], [-8.647, 4.324, 0.0], [1.701, -1.93, 35.046]], "species": ["Pd", "Pd", "Pd", "Pd", "Pd", "Pd", "Pd", "Pd", "Ti", "Ti", "Ti", "Ti", "Ti", "Ti", "Ti", "Ti", "Pd", "Pd", "Pd", "Pd", "Pd", "Pd", "Pd", "Pd", "Te", "Te", "Te", "Te", "Te", "Zn", "Zn", "Zn", "Zn", "Zn", "Te", "Te", "Te", "Te", "Te", "Zn", "Zn", "Zn", "Zn", "Zn", "Te", "Te", "Te", "Te", "Te", "Zn", "Zn", "Zn", "Zn", "Zn", "Te", "Te", "Te", "Te", "Te", "Zn", "Zn", "Zn", "Zn", "Zn", "Te", "Te", "Te", "Te", "Te", "Zn", "Zn", "Zn", "Zn", "Zn", "Te", "Te", "Te", "Te", "Te", "Zn", "Zn", "Zn", "Zn", "Zn", "Te", "Te", "Te", "Te", "Te", "Zn", "Zn", "Zn", "Zn", "Zn", "Te", "Te", "Te", "Te", "Pd", "Pd", "Pd", "Pd", "Pd", "Pd", "Pd", "Pd", "Ti", "Ti", "Ti", "Ti", "Ti", "Ti", "Ti", "Ti", "Pd", "Pd", "Pd", "Pd", "Pd", "Pd", "Pd", "Pd", "Pd", "Pd", "Pd", "Pd", "Pd", "Pd", "Pd", "Pd", "Ti", "Ti", "Ti", "Ti", "Ti", "Ti", "Ti", "Ti", "Pd", "Pd", "Pd", "Pd", "Pd", "Pd", "Pd", "Pd"], "cartesian_positions_angstrom": [[-4.44, 3.026, -14.217], [-3.411, 10.949, -14.219], [0.17, 1.361, -14.214], [-5.176, 6.43, -14.213], [2.355, 5.607, -14.15], [-2.291, 7.426, -14.134], [-0.963, 4.205, -14.086], [0.994, 8.794, -14.075], [0.028, 6.5, -13.033], [1.389, 3.349, -12.972], [-1.338, 9.688, -12.981], [-6.464, 4.357, -12.977], [-3.243, 5.157, -12.977], [3.282, 7.866, -12.974], [-4.3, 8.68, -12.864], [-2.148, 2.184, -12.837], [-4.321, 3.05, -11.551], [-3.243, 10.876, -11.546], [-5.353, 6.458, -11.542], [0.003, 1.324, -11.549], [2.236, 6.116, -11.5], [-2.157, 6.844, -11.481], [-0.238, 4.422, -11.404], [0.25, 8.588, -11.39], [2.534, 8.499, -10.062], [-2.507, 4.476, -10.041], [-6.475, 4.341, -10.007], [-2.231, 8.972, -9.92], [-6.438, 8.33, -9.908], [0.124, 8.677, -8.582], [-0.126, 4.294, -8.558], [-4.329, 8.648, -8.305], [-4.438, 4.31, -8.266], [-8.522, 4.339, -8.272], [0.021, 10.751, -6.904], [-4.329, 6.489, -6.839], [-4.316, 10.81, -6.841], [-0.021, 2.215, -6.898], [-0.0, 6.492, -7.026], [2.162, 6.486, -5.35], [-2.162, 2.162, -5.35], [-2.162, 6.486, -5.35], [-2.162, 10.809, -5.35], [-6.486, 6.486, -5.35], [2.162, 8.647, -3.822], [-2.162, 4.324, -3.822], [-2.162, 8.647, -3.822], [-6.486, 4.324, -3.822], [-6.486, 8.647, -3.822], [-4.324, 8.647, -2.293], [0.0, 0.0, -2.293], [0.0, 4.324, -2.293], [0.0, 8.647, -2.293], [-4.324, 4.324, -2.293], [-4.324, 10.809, -0.764], [0.0, 2.162, -0.764], [0.0, 6.486, -0.764], [0.0, 10.809, -0.764], [-4.324, 6.486, -0.764], [-2.162, 6.486, 0.764], [-2.162, 10.809, 0.764], [-6.486, 6.486, 0.764], [2.162, 6.486, 0.764], [-2.162, 2.162, 0.764], [-2.162, 8.647, 2.293], [-6.486, 4.324, 2.293], [-6.486, 8.647, 2.293], [2.162, 8.647, 2.293], [-2.162, 4.324, 2.293], [0.0, 4.324, 3.822], [0.0, 8.647, 3.822], [-4.324, 4.324, 3.822], [-4.324, 8.647, 3.822], [-8.647, 4.324, 3.822], [0.0, 6.486, 5.35], [0.0, 10.809, 5.35], [-4.324, 6.486, 5.35], [-4.324, 10.809, 5.35], [0.0, 2.162, 5.35], [-6.507, 6.519, 6.941], [2.174, 6.448, 6.954], [-2.138, 2.204, 6.885], [-2.138, 6.532, 6.87], [-2.179, 10.772, 6.844], [-6.804, 4.281, 8.314], [-2.369, 8.641, 8.371], [2.221, 4.332, 8.479], [2.424, 8.704, 8.455], [-2.061, 4.313, 8.527], [-0.006, 8.83, 9.197], [-4.49, 4.302, 9.326], [1.544, 4.29, 11.006], [-0.502, 0.327, 10.956], [-1.375, 3.284, 11.028], [-4.42, 2.269, 11.18], [-3.879, 10.353, 11.173], [-5.458, 6.025, 11.344], [0.084, 7.236, 11.356], [0.542, 2.266, 12.467], [2.535, 6.754, 12.556], [-7.134, 3.822, 12.559], [-0.378, 5.017, 12.588], [-2.285, 1.284, 12.561], [-4.818, 8.264, 12.604], [-1.753, 8.938, 12.597], [-3.359, 4.526, 12.606], [-2.572, 6.739, 13.983], [-4.741, 2.43, 13.991], [0.474, 7.794, 14.033], [-5.676, 5.767, 14.044], [-3.714, 10.217, 14.029], [-0.451, 0.207, 14.068], [1.721, 4.52, 14.084], [-1.476, 3.272, 14.081], [-6.762, 3.678, 15.251], [-0.529, 5.563, 15.27], [2.616, 6.764, 15.282], [-4.604, 7.998, 15.277], [0.792, 2.284, 15.254], [-1.67, 9.018, 15.271], [-3.552, 4.539, 15.285], [1.587, 9.797, 15.259], [-0.45, 0.226, 16.736], [-3.743, 10.283, 16.741], [-4.737, 2.43, 16.725], [0.392, 7.745, 16.756], [1.711, 4.504, 16.743], [-5.606, 5.807, 16.753], [-2.577, 6.763, 16.728], [-1.439, 3.253, 16.727], [2.678, 6.78, 18.083], [-4.678, 7.979, 18.07], [-1.608, 8.985, 18.058], [-0.5, 5.524, 18.064], [0.745, 2.341, 18.093], [-6.83, 3.628, 18.06], [-3.585, 4.536, 18.057], [-2.67, 1.219, 18.064], [-0.442, 0.24, 19.44], [-3.782, 10.291, 19.418], [-4.751, 2.438, 19.398], [0.398, 7.641, 19.424], [1.72, 4.566, 19.448], [-5.594, 5.857, 19.426], [-2.584, 6.753, 19.423], [-1.419, 3.215, 19.413]]}, "structure_relaxed_in_r2scan": {"lattice_angstrom": [[4.324, 8.647, 0.0], [-8.647, 4.324, 0.0], [1.698, -1.93, 35.023]], "species": ["Pd", "Pd", "Pd", "Pd", "Pd", "Pd", "Pd", "Pd", "Ti", "Ti", "Ti", "Ti", "Ti", "Ti", "Ti", "Ti", "Pd", "Pd", "Pd", "Pd", "Pd", "Pd", "Pd", "Pd", "Te", "Te", "Te", "Te", "Te", "Zn", "Zn", "Zn", "Zn", "Zn", "Te", "Te", "Te", "Te", "Te", "Zn", "Zn", "Zn", "Zn", "Zn", "Te", "Te", "Te", "Te", "Te", "Zn", "Zn", "Zn", "Zn", "Zn", "Te", "Te", "Te", "Te", "Te", "Zn", "Zn", "Zn", "Zn", "Zn", "Te", "Te", "Te", "Te", "Te", "Zn", "Zn", "Zn", "Zn", "Zn", "Te", "Te", "Te", "Te", "Te", "Zn", "Zn", "Zn", "Zn", "Zn", "Te", "Te", "Te", "Te", "Te", "Zn", "Zn", "Zn", "Zn", "Zn", "Te", "Te", "Te", "Te", "Pd", "Pd", "Pd", "Pd", "Pd", "Pd", "Pd", "Pd", "Ti", "Ti", "Ti", "Ti", "Ti", "Ti", "Ti", "Ti", "Pd", "Pd", "Pd", "Pd", "Pd", "Pd", "Pd", "Pd", "Pd", "Pd", "Pd", "Pd", "Pd", "Pd", "Pd", "Pd", "Ti", "Ti", "Ti", "Ti", "Ti", "Ti", "Ti", "Ti", "Pd", "Pd", "Pd", "Pd", "Pd", "Pd", "Pd", "Pd"], "cartesian_positions_angstrom": [[-4.468, 3.042, -14.215], [-3.429, 10.96, -14.22], [0.197, 1.335, -14.208], [-5.166, 6.402, -14.221], [2.347, 5.601, -14.154], [-2.291, 7.422, -14.15], [-0.937, 4.199, -14.071], [0.968, 8.793, -14.05], [0.019, 6.498, -12.974], [1.427, 3.351, -12.939], [-1.374, 9.677, -12.945], [-6.461, 4.353, -12.954], [-3.219, 5.128, -12.955], [3.269, 7.888, -12.945], [-4.294, 8.672, -12.894], [-2.143, 2.182, -12.899], [-4.199, 3.024, -11.557], [-3.246, 10.863, -11.553], [-5.333, 6.473, -11.552], [-0.096, 1.351, -11.554], [2.18, 6.072, -11.509], [-2.143, 6.919, -11.503], [-0.275, 4.427, -11.376], [0.276, 8.573, -11.349], [2.57, 8.391, -10.059], [-2.546, 4.612, -10.038], [-6.472, 4.342, -10.046], [-2.18, 9.008, -9.906], [-6.48, 8.304, -9.913], [0.173, 8.655, -8.596], [-0.17, 4.326, -8.586], [-4.331, 8.651, -8.332], [-4.467, 4.305, -8.261], [-8.491, 4.35, -8.268], [0.028, 10.742, -6.906], [-4.34, 6.496, -6.84], [-4.308, 10.808, -6.842], [-0.026, 2.232, -6.905], [0.002, 6.493, -7.008], [2.162, 6.486, -5.35], [-2.162, 2.162, -5.35], [-2.162, 6.486, -5.35], [-2.162, 10.809, -5.35], [-6.486, 6.486, -5.35], [2.162, 8.647, -3.822], [-2.162, 4.324, -3.822], [-2.162, 8.647, -3.822], [-6.486, 4.324, -3.822], [-6.486, 8.647, -3.822], [-4.324, 8.647, -2.293], [0.0, 0.0, -2.293], [0.0, 4.324, -2.293], [0.0, 8.647, -2.293], [-4.324, 4.324, -2.293], [-4.324, 10.809, -0.764], [0.0, 2.162, -0.764], [0.0, 6.486, -0.764], [0.0, 10.809, -0.764], [-4.324, 6.486, -0.764], [-2.162, 6.486, 0.764], [-2.162, 10.809, 0.764], [-6.486, 6.486, 0.764], [2.162, 6.486, 0.764], [-2.162, 2.162, 0.764], [-2.162, 8.647, 2.293], [-6.486, 4.324, 2.293], [-6.486, 8.647, 2.293], [2.162, 8.647, 2.293], [-2.162, 4.324, 2.293], [0.0, 4.324, 3.822], [0.0, 8.647, 3.822], [-4.324, 4.324, 3.822], [-4.324, 8.647, 3.822], [-8.647, 4.324, 3.822], [0.0, 6.486, 5.35], [0.0, 10.809, 5.35], [-4.324, 6.486, 5.35], [-4.324, 10.809, 5.35], [0.0, 2.162, 5.35], [-6.504, 6.508, 6.938], [2.173, 6.442, 6.954], [-2.139, 2.216, 6.892], [-2.134, 6.561, 6.857], [-2.175, 10.765, 6.839], [-6.792, 4.282, 8.299], [-2.351, 8.648, 8.365], [2.216, 4.325, 8.478], [2.432, 8.698, 8.444], [-2.055, 4.325, 8.536], [0.013, 8.883, 9.201], [-4.487, 4.293, 9.332], [1.617, 4.323, 11.023], [-0.498, 0.383, 10.904], [-1.349, 3.312, 11.018], [-4.435, 2.318, 11.196], [-3.921, 10.321, 11.198], [-5.572, 6.006, 11.361], [0.06, 7.301, 11.377], [0.528, 2.281, 12.474], [2.454, 6.56, 12.597], [-7.196, 3.809, 12.565], [-0.29, 5.042, 12.592], [-2.278, 1.338, 12.567], [-4.836, 8.225, 12.656], [-1.843, 8.893, 12.646], [-3.341, 4.568, 12.614], [-2.581, 6.784, 14.014], [-4.736, 2.438, 13.972], [0.454, 7.788, 14.032], [-5.642, 5.753, 14.038], [-3.738, 10.222, 14.043], [-0.478, 0.196, 14.063], [1.717, 4.48, 14.116], [-1.455, 3.286, 14.074], [-6.775, 3.655, 15.248], [-0.522, 5.588, 15.272], [2.611, 6.762, 15.303], [-4.624, 7.982, 15.318], [0.789, 2.243, 15.254], [-1.645, 9.046, 15.303], [-3.553, 4.519, 15.285], [1.591, 9.818, 15.256], [-0.456, 0.209, 16.724], [-3.749, 10.261, 16.751], [-4.74, 2.449, 16.724], [0.413, 7.772, 16.768], [1.682, 4.5, 16.744], [-5.615, 5.76, 16.76], [-2.577, 6.761, 16.721], [-1.414, 3.272, 16.715], [2.667, 6.772, 18.086], [-4.695, 7.964, 18.072], [-1.614, 8.992, 18.057], [-0.494, 5.536, 18.062], [0.757, 2.339, 18.09], [-6.83, 3.614, 18.057], [-3.579, 4.529, 18.051], [-2.681, 1.231, 18.055], [-0.448, 0.234, 19.435], [-3.809, 10.297, 19.43], [-4.758, 2.428, 19.396], [0.383, 7.661, 19.438], [1.719, 4.566, 19.455], [-5.583, 5.824, 19.435], [-2.592, 6.75, 19.415], [-1.399, 3.203, 19.41]]}}], "notes_on_the_results": {"notes": ["in cells 1 and 2 the two interfaces together are rich in the semiconductor's anions, as the search could choose among a face's endings and add atoms; a real contact with fewer to draw on could have another barrier", "the search could add or remove atoms at the chemical potentials given, as if from a reservoir, and the interface energy includes what that gained; had the two crystals been their only source, with pure elements left over, the same cells would give 1.16 J/m², or less if those elements reacted in turn", "the calculated gap is 0.2 to 0.4 eV narrower than the measured one"]}, "run_times": ["structure search with the learned potential PET-MAD, 3 runs (66 to 158 atoms): 461 to 1,118 s each on 16 vCPUs (AMD EPYC, Intel Xeon).", "r²SCAN relaxation in our DFT code, 2 runs (146 to 158 atoms): 204 to 381 s each on 16 vCPUs (AMD EPYC).", "r²SCAN single point in our DFT code (158 atoms): 754 s on 60 vCPUs (AMD EPYC).", "r²SCAN single point in our DFT code (146 atoms): 232 s on 60 vCPUs (AMD EPYC)."]}